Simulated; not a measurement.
{"formula": "NaScCl4", "space_group": "Pbcn", "property": "effective masses", "method": {"name": "r²SCAN+rVV10 without spin–orbit coupling or phonons, as the bare bands' conductivity masses, averaged over each edge's carriers at 300 K", "program": "The DFT code and BoltzTraP2 26.3.1"}, "notes": ["A carrier's mass is the harmonic mean over directions.", "The distance to the next band is the least at one k-point, among the states within 0.1 eV of the edge.", "A density-of-states mass gives the effective density of states at 300 K, and can lie under the conductivity mass where a band isn't parabolic.", "Values are capped at 50 mₑ. A heavier mass is only rough, and the interpolation's noise can make it far too light.", "Coordinates of k are in the reciprocal axes of the conventional cell.", "The remaining notes are on the crystal's structure and ground state.", "The gap of a halide in r²SCAN+rVV10 is typically 25 to 35% too narrow, by our tests."], "caution": "Some of these results are doubtful; see the notes after them.", "values": {"electron_mass_mₑ": 8.4, "electron_masses_by_direction_mₑ": {"along c": 3.7, "along a": 15, "along b": "over 50"}, "electron_density_of_states_mass_mₑ": 13, "effective_density_of_conduction_states_at_300_K_per_cm3": 1.2e+21, "conduction_bottom_at": "near k = (0, 0, 0.47)", "distance_to_the_next_conduction_band_eV": 0.0, "hole_mass_mₑ": 6.5, "hole_masses_by_direction_mₑ": {"along b": 6.2, "along a": 6.5, "along c": 6.7}, "hole_density_of_states_mass_mₑ": 5.6, "effective_density_of_valence_states_at_300_K_per_cm3": 3.3e+20, "valence_top_at": "Γ", "distance_to_the_next_valence_band_eV": 0.0}, "structure": {"cell": {"a": 6.092, "b": 15.35, "c": 6.347}, "sites": [["Na", "4c", 0, 0.1797, 0.25], ["Sc", "4c", 0, 0.4289, 0.25], ["Cl", "8d", 0.2298, 0.4498, 0.574], ["Cl", "8d", 0.239, 0.3205, 0.1038]], "relaxed_in": "r²SCAN+rVV10", "starting_structure": "a measured one from the Crystallography Open Database"}, "ground_state": {"method": "r²SCAN+rVV10", "program": "dft", "energy_above_hull_meV_per_atom": 1, "magnetic_order": "none"}, "notes_on_the_results": {"notes": ["Electrons, whose edge lies at a point near k = (0, 0, 0.47): 3.68 mₑ along c, 14.6 along a and 52 along b, with a harmonic mean of 8.35. Their density-of-states mass, with all bands and valleys, is 12.9 mₑ. At the edge's own wavevector, the next band lies 0.02 eV higher. Among the states within 0.1 eV of the edge, that vertical distance falls to zero.", "The remaining notes are on the crystal's structure and ground state.", "Learned potentials relaxed some other structures of this formula and put them higher, and DFT didn't calculate them, so one may still be lower."], "on_the_method": {"known_error": "We have no test on bands as narrow as its electrons' and holes', whose masses depend strongly on the functional, and whose real carriers often hop as small polarons."}}, "run_times": {"this_property": ["r²SCAN+rVV10 single point with band energies, 5 runs (24 atoms, 18 k-points): from 10 s (bands at 27 k-points) to 58 s (bands at 320 k-points) on 16 vCPUs (AMD EPYC), summing to 2.8 min.", "r²SCAN+rVV10 single point with band energies (24 atoms, 18 k-points, bands at 2 k-points): 12 s on 4 vCPUs (AMD EPYC).", "BoltzTraP2, band interpolation and Boltzmann transport (24 atoms, 22 bands, 321 irreducible k-points): 5 s on 4 vCPUs (AMD EPYC).", "Together these used 45 vCPU-minutes."]}}